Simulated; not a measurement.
{"formula": "BiSb3Te3S3", "space_group": "Cm", "property": "band gap under pressure", "method": {"name": "r²SCAN+rVV10, from cells of slightly less and more volume with the shape and atoms relaxed, at 0 K", "program": "dft", "known_error": "In our tests of r²SCAN on nine mostly stiff crystals without moments, the gap's dE/d ln V was on average 1.0 eV from the measured one and its dE/dP 7 meV per GPa, though a soft crystal's error per GPa can be many times that."}, "notes": ["Its molecules, chains or layers are only weakly bound to one another, so the modulus, and any slope per GPa, is rough.", "The remaining notes are on the crystal's structure and ground state.", "The ground state's two gaps alone don't show whether spin–orbit coupling has inverted the bands.", "Without spin–orbit coupling, the gap in r²SCAN+rVV10 of a compound of Pb, Bi or Po can be far wider than the real one, as it is in PbTe and Bi₂Te₃.", "With spin–orbit coupling a gap in r²SCAN+rVV10 is usually too narrow, unless the bands are inverted, so it needn't be nearer the real one than the gap without."], "caution": "Some of these results are doubtful; see the notes after them.", "values": {"gap_slope_with_pressure_meV_per_GPa": -260, "gap_slope_with_log_volume_eV": 4.51, "least_direct_gap_slope_with_log_volume_eV": 4.51, "hydrostatic_bulk_modulus_GPa": 17.4}, "structure": {"cell": {"a": 20.288, "b": 4.116, "c": 7.189, "beta": 97.54}, "sites": [["Bi", "2a", 0, 0, 0], ["Sb", "2a", 0.1739, 0, 0.3884], ["Sb", "2a", 0.4909, 0, 0.5049], ["Sb", "2a", 0.6637, 0, 0.9106], ["Te", "2a", 0.4063, 0, 0.7968], ["Te", "2a", 0.757, 0, 0.5866], ["Te", "2a", 0.9064, 0, 0.3058], ["S", "2a", 0.0842, 0, 0.715], ["S", "2a", 0.2341, 0, 0.0977], ["S", "2a", 0.5848, 0, 0.1845]], "relaxed_in": "r²SCAN+rVV10", "starting_structure": "a calculated one, made by putting other elements into a structure from the Materials Project or the Crystallography Open Database and relaxing it with the learned potential PET-OMat"}, "ground_state": {"method": "r²SCAN+rVV10", "program": "dft", "energy_above_hull_meV_per_atom": 31, "band_gap_eV": 0.33, "band_gap_with_spin_orbit_eV": 0.1, "magnetic_order": "none"}, "notes_on_the_results": {"notes": ["With 1% less and more volume (steps of 0.01 in ln V), and the shape and atoms relaxed, the pressure changes by +0.19 and −0.16 GPa, which is a bulk modulus of 17.4 GPa. Each 1% of volume changes a by 0.58%, b by 0.09% and c by 0.35%, and the angles too.", "The r²SCAN+rVV10 gap changes by −44 meV when squeezed and by +46 meV when stretched, so dE/d ln V is 4.51 eV and dE/dP is −259.8 meV per GPa.", "The gap stays direct, so the least direct gap has nearly the same slope.", "Its elastic constants didn't settle whether the structure is mechanically stable, and these results are for it with its symmetry kept.", "Spin–orbit coupling more than halves the gap in r²SCAN+rVV10, so these values, which leave it out, may be far off.", "The remaining notes are on the crystal's structure and ground state.", "The crystal's relaxation moved far from the starting structure."]}, "run_times": {"this_property": ["r²SCAN+rVV10 relaxation in a fixed cell, 9 runs (10 atoms, 144 k-points): from 13 s (1 step) to 61 s (8 steps) on 16 vCPUs (AMD EPYC), summing to 5.6 min.", "r²SCAN+rVV10 single point with band energies, 3 runs (10 atoms, 100 k-points, bands at 43 k-points): 9 to 13 s each on 16 vCPUs (AMD EPYC), summing to 34 s.", "Together these used 99 vCPU-minutes."]}}